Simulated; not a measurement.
{"formula": "SrF2", "space_group": "Fm-3m", "property": "the elastic constants, and the bulk, shear and Young's moduli", "method": {"name": "small strains, starting from the crystal as relaxed in PBE+D3", "program": "our DFT code", "run_in": "PBE+D3", "as_run": ["Our DFT code strained the relaxed crystal, in PBE+D3."], "in_general": "The cell is strained slightly along each independent direction, its atoms are relaxed, and the elastic constants are read from the stresses, in the ground state's own method and magnetic order. The moduli are Hill's means for a dense polycrystal at 0 K. They say how a perfect crystal gives at first, and nothing of when it yields or breaks. Our DFT code, VASP or ABINIT gives the forces and stresses, and our own scripts fit the constants to them. Outside our DFT code they also relax the atoms, and they correct VASP's stress for its cutoff."}, "notes": ["Our DFT code strained the relaxed crystal, in PBE+D3."], "values": {"bulk_modulus_in_GPa": 68, "shear_modulus_in_GPa": 33, "Young's_modulus_in_GPa": 84}, "structure": {"cell": {"a": 5.817}, "sites": [["Sr", "4a", 0, 0, 0], ["F", "8c", 0.25, 0.25, 0.25]], "relaxed_in": "PBE+D3", "starting_structure": "a measured one from the Crystallography Open Database"}, "notes_on_the_results": {"notes": ["Elastic constants in GPa (atoms relaxed under strains of about 1%): C₁₁ = 119, C₁₂ = 42.3, C₄₄ = 29.2.", "A polycrystal, by Hill's mean: bulk modulus 68.0 GPa, shear modulus 32.7 GPa, Young's modulus 84.5 GPa, Poisson's ratio 0.29."]}, "run_times": {"this_calculation": ["Our DFT code, PBE+D3 relaxation in a fixed cell for the elastic constants, 2 runs (3 atoms, 7×7×7 k-mesh, 3 steps): 4 s each on 4 vCPUs (Intel Xeon)."]}}